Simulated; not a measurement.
{"formula": "Ag3BrCl2", "space_group": "Cc", "property": "band gap", "method": {"name": "HSE06, without phonons or spin–orbit coupling, but for the values that name the coupling", "program": "dft", "known_error": "In our tests on 80 compounds of Cu or Ag, HSE06 missed the measured gap by 0.35 eV on average, and was usually too narrow."}, "notes": ["Coordinates of k are in the reciprocal axes of the conventional cell."], "caution": "The crystal's structure or ground state is in some doubt; see the notes after the results.", "structure": {"cell": {"a": 8.186, "b": 11.283, "c": 6.879, "beta": 120.07}, "sites": [["Ag", "4a", 0, 0.1162, 0], ["Ag", "4a", 0.1355, 0.249, 0.7309], ["Ag", "4a", 0.0187, 0.3769, 0.0118], ["Br", "4a", 0.3513, 0.0787, 0.0404], ["Cl", "4a", 0.1882, 0.2499, 0.3873], ["Cl", "4a", 0.3525, 0.4207, 0.0384]], "relaxed_in": "r²SCAN+rVV10", "starting_structure": "a calculated one from the Alexandria database"}, "values": {"band_gap_eV": 2.34, "gap_type": "direct", "valence_top_at": "Γ", "conduction_bottom_at": "Γ", "least_direct_gap_eV": 2.34, "band_gap_with_spin_orbit_eV": 2.31}, "ground_state": {"method": "r²SCAN+rVV10", "program": "dft", "energy_above_hull_meV_per_atom": 29, "band_gap_eV": 1.46, "magnetic_order": "none"}, "notes_on_the_results": {"notes": ["The valence bands are as high at a point near k = (0.65, 0, −0.39), to within 0.01 eV.", "The gap with spin–orbit coupling is HSE06's, less the 0.03 eV that the coupling takes from the gap in r²SCAN on this structure.", "The remaining notes are on the crystal's structure and ground state.", "The crystal's relaxation moved far from the starting structure.", "Another structure of this formula, one from Alexandria in space group C2/c, lies 27 meV per atom below the crystal."]}, "run_times": {"this_property": ["HSE06 single point with band energies (12 atoms, 60 k-points, bands at 6 k-points): 47 s on 16 vCPUs (AMD EPYC).", "r²SCAN single point, 2 runs (12 atoms): 20 s (36 k-points) and 31 s (150 k-points) on 4 vCPUs.", "r²SCAN single point with band energies (12 atoms, 36 k-points, bands at 84 k-points): 35 s on 16 vCPUs (Intel Xeon).", "r²SCAN single point with band energies (12 atoms, 36 k-points, bands at 32 k-points): 43 s on 4 vCPUs (Intel Xeon).", "r²SCAN+SOC single point with band energies (12 atoms, 36 k-points, with a search for the band edges over many further k-points): 43 s on 16 vCPUs (AMD EPYC).", "Together these used 40 vCPU-minutes.", "Of these, the runs added for a study of the band edges with spin–orbit coupling (methods run: r²SCAN, r²SCAN+SOC) used 27 vCPU-minutes.", "A calculation may also rest on runs that weren't added for it."]}}